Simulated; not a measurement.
{"formula": "Ba2CrO4", "space_group": "P2_1/c", "property": "lattice thermal conductivity", "of": {"temperature_K": 300}, "method": {"name": "the phonons' Boltzmann equation with three-phonon, four-phonon and isotope scattering but none by spins, and wave-like tunnelling between branches, on forces from r²SCAN+U", "program": "The DFT code, phono3py 4.13 and FourPhonon 1.3, with our own scripts for the force constants", "known_error": "In our test of r²SCAN near 300 K on 7 crystals with such strongly damped phonons, it was typically a factor of 1.4 from the measured value, and mostly too low. None of those was a metal or a magnet, or held hydrogen."}, "notes": ["The conductivity is a mean over directions, for the perfect lattice as it is at 0 K, whether or not that survives to this temperature.", "The force constants were fitted to the forces in 70 randomly displaced supercells, with Born charges found by perturbation theory with PBEsol+U, on the crystal as relaxed in that, with a U of 2.8 eV on Cr.", "The strongest bonds set the cubic forces' share, which says little of a loosely held atom.", "The carriers' medians are weighted by the heat that each mode carries, and that of the free path needn't be the product of the other two. These medians follow whichever modes still carry the heat, so more scattering can raise them.", "Branches are counted from the lowest at each wavevector.", "The phonons' mesh has 147 wavevectors, and a listed mode's share of the heat is that of all its equivalent wavevectors together. The modes nearest Γ also stand for the longer waves that the mesh misses, so their shares, and those of the lowest frequencies, depend on the mesh. The four-phonon rates are sampled at random, so the lifetime and share of a mode that is scattered mostly that way can be far off.", "Tunnelling between branches is in the conductivity, and is left out of the shares of the heat and of the medians.", "An element's sites are numbered in the order in which the structure lists them.", "The heat capacity and the diffusivity too are the vibrations' alone.", "Wavevectors q are in the reciprocal axes of the conventional cell.", "The remaining notes are on the crystal's structure and ground state.", "In our tests on oxides, the gap in r²SCAN with a U missed measured ones by 0.5 eV on average, and was about as often too wide as too narrow.", "r²SCAN+U can choose the wrong magnetic order, or give one to a crystal that really has none.", "With a U, an order of the d orbitals can distort a crystal far more than it really does."], "caution": "Some of these results are doubtful; see the notes after them.", "structure": {"cell": {"a": 5.972, "b": 7.636, "c": 11.801, "beta": 117.61}, "sites": [["Ba", "4e", 0.0358, 0.0023, 0.3035], ["Ba", "4e", 0.3156, 0.1533, 0.0742], ["Cr", "4e", 0.3367, 0.7184, 0.0803], ["O", "4e", 0.1477, 0.678, 0.6404], ["O", "4e", 0.2198, 0.6847, 0.4246], ["O", "4e", 0.2992, 0.0089, 0.5758], ["O", "4e", 0.3451, 0.217, 0.8346]], "relaxed_in": "r²SCAN+U (U = 1 eV on Cr)", "starting_structure": "a measured one from the Crystallography Open Database"}, "values": {"conductivity_W_per_m_K": 0.91, "conductivity_by_axis_W_per_m_K": {"a": 0.81, "b": 1.2, "c": 0.76}, "principal_conductivities_W_per_m_K": [0.69, 0.82, 1.2], "isotopically_pure_conductivity_W_per_m_K": 0.91, "conductivity_in_100_nm_grains_W_per_m_K": 0.85, "conductivity_by_axis_within_one_100_nm_grain_W_per_m_K": {"a": 0.79, "b": 1.1, "c": 0.72}, "frequency_below_which_heat_is_carried_in_100_nm_grains_cm-1": {"50%": 47, "90%": 342}, "percent_of_heat_by_the_lowest_three_branches_in_100_nm_grains": 51, "lattice_thermal_diffusivity_mm2_per_s": 0.45, "isochoric_heat_capacity_MJ_per_m3_K": 2.02, "heat_carriers": {"median_free_path_nm": 4.3, "median_speed_km_per_s": 2.0, "median_lifetime_ps": 2.1, "percent_of_heat_capacity_that_carries_half_the_heat": 0.99}, "frequency_below_which_heat_is_carried_cm-1": {"50%": 43, "90%": 335}, "percent_of_heat_by_frequency_cm-1": {"0 to 100": 72, "100 to 200": 10, "200 to 300": 4, "300 to 400": 8, "400 to 500": 0, "500 to 600": 0, "600 to 700": 2, "over 700": 3}, "percent_of_heat_by_branch": {"1": 22, "2": 24, "3": 10, "4": 3, "5": 3, "6": 1, "7 to 84": 37}, "modes_that_carry_the_most_heat": [{"branch": 3, "at": "q = (0, 1/7, 0)", "equivalent_wavevectors": 2, "frequency_cm-1": 33, "speed_km_per_s": 5.0, "lifetime_ps": 8.2, "percent_of_heat": 5.7}, {"branch": 1, "at": "q = (0, 1/7, 0)", "equivalent_wavevectors": 2, "frequency_cm-1": 14, "speed_km_per_s": 2.3, "lifetime_ps": 36, "percent_of_heat": 5.4}, {"branch": 2, "at": "q = (0, 1/7, 0)", "equivalent_wavevectors": 2, "frequency_cm-1": 16, "speed_km_per_s": 2.5, "lifetime_ps": 22, "percent_of_heat": 4.0}, {"branch": 2, "at": "q = (1/7, 0, −1/3)", "equivalent_wavevectors": 2, "frequency_cm-1": 26, "speed_km_per_s": 2.4, "lifetime_ps": 10, "percent_of_heat": 3.0}, {"branch": 2, "at": "q = (0, 1/7, 1/3)", "equivalent_wavevectors": 4, "frequency_cm-1": 32, "speed_km_per_s": 2.4, "lifetime_ps": 6.0, "percent_of_heat": 2.8}, {"branch": 2, "at": "q = (0, 0, 1/3)", "equivalent_wavevectors": 2, "frequency_cm-1": 25, "speed_km_per_s": 2.2, "lifetime_ps": 11, "percent_of_heat": 2.6}, {"branch": 2, "at": "q = (1/7, 1/7, −1/3)", "equivalent_wavevectors": 4, "frequency_cm-1": 33, "speed_km_per_s": 2.6, "lifetime_ps": 4.8, "percent_of_heat": 2.6}, {"branch": 3, "at": "q = (1/7, 1/7, 0)", "equivalent_wavevectors": 4, "frequency_cm-1": 43, "speed_km_per_s": 3.8, "lifetime_ps": 2.2, "percent_of_heat": 2.2}], "heat_capacity_weighted_anharmonic_linewidth_percent_of_frequency": 7.2, "cubic_forces_at_classical_thermal_displacements_percent_of_harmonic": 18, "four_phonon_percent_of_heat_carrying_phonons_scattering": 23, "tunnelling_percent_of_conductivity": 44}, "ground_state": {"method": "r²SCAN+U", "program": "dft", "energy_above_hull_meV_per_atom": 0, "magnetic_order": "ferrimagnetic", "kind_of_order_is_decided_in_this_method": false}, "notes_on_the_results": {"notes": ["The direction of the lowest principal value lies 19° from the normal to a and b.", "The forces are those of the ferrimagnetic state that was calculated, at 0 K. Its spins or orbitals then have less symmetry than the crystal, so the fit averages the force constants over their domains, and misses the harmonic forces by 0.2%. Heat that the spins carry is left out, and so is their scattering of phonons. That scattering would lower the lattice's part, above all where the spins are disordered. In our test at 300 K, MnF₂, MnO and MnTe, and NiO and Fe₂O₃ with a U, came out at 0.7 to 1.4 times their measured conductivities, but Cr₂O₃ at 3.4 times.", "The conductivity would be 20% higher without four-phonon scattering, and unchanged in the relaxation-time approximation.", "Our own correction for the longest sound waves, which phono3py's mesh samples poorly, gives 7% of the conductivity.", "The grains' walls are taken to scatter every phonon. The conductivity in grains includes 0.40 W/(m K) of tunnelling, which was calculated again with the walls' scattering added to the modes' widths. The values by axis within one grain include tunnelling.", "Tunnelling isn't calculated again for the mean values without four-phonon scattering and with one isotope of each element, but is held at 0.40 W/(m K).", "By the fitted force constants, the lowest optical mode at Γ is 49 cm⁻¹, with 74% of its kinetic energy on Ba (68% on Ba2) and 20% on O (11% on O3); and the lowest mode of the waves that double the cell, at q = (1/2, 0, 0), is 22 cm⁻¹, with 63% of its kinetic energy on Ba (41% on Ba1 and 22% on Ba2) and 37% on O (18% on O3 and 14% on O4). Under 40 cm⁻¹ the fit can be off by tens of cm⁻¹, and can hide a weak instability. A mode can be low because its atoms are heavy, so these shares needn't show which atom is held most loosely.", "At 300 K its phonons are strongly damped. Heat then also shifts their frequencies, which is left out, and can change the value by a third or more.", "In its harmonic spectrum, by frozen waves, a mode at Γ or on the zone's boundary is too soft, beside the calculation's noise, to be sure of its frequency or that it's real.", "The remaining notes are on the crystal's structure and ground state.", "The crystal's relaxation began in space group Pna2_1 with 28 atoms in the primitive cell, and didn't keep that symmetry.", "The magnetic order is undecided, since the lowest states are too close to rank with confidence."]}, "run_times": {"this_property": ["Drawing of randomly displaced supercells: 2 s on 4 vCPUs (AMD EPYC).", "r²SCAN+U single point, 74 runs (spin-polarised): from 53 s (84 atoms, 6 k-points) to 6.8 min (84 atoms, 18 k-points) on 16 vCPUs, summing to 2.5 h.", "PBEsol+U single point, 3 runs (28 atoms, spin-polarised): from 23 s (24 k-points) to 73 s (90 k-points) on 16 vCPUs (AMD EPYC), summing to 2.0 min.", "PBEsol+U search for the lowest filling of the orbitals (28 atoms, 6 k-points, spin-polarised, light settings): 27 s on 4 vCPUs (AMD EPYC).", "PBEsol+U relaxation (28 atoms, 24 k-points, spin-polarised, 6 steps): 43 s on 16 vCPUs (AMD EPYC).", "PBEsol+U single point with band energies, 3 runs (28 atoms, 90 k-points, spin-polarised): from 70 s (bands at 22 k-points) to 1.7 min (bands at 81 k-points) on 16 vCPUs (AMD EPYC), summing to 4.2 min.", "PBEsol+U DFPT permittivity and Born charges with their ground state (28 atoms, 36 k-points, 144-point k-mesh for the field's response in a reduced basis, spin-polarised): 7.9 min on 32 vCPUs (AMD EPYC).", "phono3py and FourPhonon, phonon Boltzmann transport with three-phonon scattering and randomly sampled four-phonon processes, after a fit of force constants to given forces (28 atoms, 147 three-phonon q-points): 6.3 min on 16 vCPUs (Intel Xeon).", "Together these used 47 vCPU-hours."]}}